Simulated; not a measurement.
{"formula": "C6H5Cl2NaO4S", "space_group": "P2_1/c", "property": "relaxed structure and formation energy", "method": {"name": "r²SCAN+rVV10", "program": "dft", "known_error": "On molecular and organic crystals with hydrogen in our tests, none with a Hubbard U, it put 14 formation energies 0.1 eV per atom below their measured enthalpies, and made volumes 5% too small, on average. Its competing phases and elements may have used any of our builds. Put on one zero, their energies agreed within 0.13 meV per atom in nine of ten, but about one magnetic run in fifty ended in another state."}, "notes": ["The hull is built from a list of measured and predicted phases of these elements, in the same method. Most of those were relaxed by a learned potential and then loosely by DFT, which in a few left the potential's cell as it was.", "The formation energy leaves out zero-point energy, which matters with so much hydrogen.", "An organic compound can lie far above the hull and still keep, since its bonds change only over high barriers.", "The groups are judged by their atoms' distances, and leave out bonds to metals.", "A label such as H1 counts that element's sites, in the structure's order.", "Our list of phases has no other structure of this formula, so none was compared.", "The gap in r²SCAN+rVV10 is typically 20 to 30% too narrow, by our tests."], "structure": {"cell": {"a": 16.934, "b": 5.42, "c": 10.642, "beta": 105.64}, "sites": [["Na", "4e", 0.0805, 0.1006, 0.2156], ["H", "4e", 0.0661, 0.1537, 0.9218], ["H", "4e", 0.0855, 0.5738, 0.3496], ["H", "4e", 0.2603, 0.6681, 0.7503], ["H", "4e", 0.408, 0.1355, 0.1158], ["H", "4e", 0.4781, 0.1091, 0.8074], ["C", "4e", 0.2534, 0.5332, 0.1156], ["C", "4e", 0.2933, 0.6824, 0.2198], ["C", "4e", 0.296, 0.162, 0.5784], ["C", "4e", 0.3739, 0.6306, 0.2869], ["C", "4e", 0.3766, 0.2117, 0.6466], ["C", "4e", 0.4159, 0.0665, 0.7522], ["O", "4e", 0.05, 0.0706, 0.8373], ["O", "4e", 0.1058, 0.1395, 0.5616], ["O", "4e", 0.1258, 0.6996, 0.6058], ["O", "4e", 0.1395, 0.63, 0.9012], ["S", "4e", 0.1472, 0.5872, 0.04], ["Cl", "4e", 0.2518, 0.1516, 0.9469], ["Cl", "4e", 0.4213, 0.6908, 0.9216]], "relaxed_in": "r²SCAN+rVV10", "before_relaxation": {"source": "a measured one from the Crystallography Open Database", "space_group": "P2_1/c", "cell": {"a": 17.246, "b": 5.457, "c": 10.718, "beta": 106.19}, "sites": [["Na", "4e", 0.0815, 0.0946, 0.2212], ["H", "4e", 0.061, 0.142, 0.9041], ["H", "4e", 0.0771, 0.54, 0.3467], ["H", "4e", 0.2667, 0.6916, 0.7514], ["H", "4e", 0.4032, 0.1677, 0.1199], ["H", "4e", 0.4688, 0.0921, 0.7967], ["C", "4e", 0.2534, 0.5313, 0.1208], ["C", "4e", 0.2934, 0.6786, 0.2251], ["C", "4e", 0.2956, 0.1583, 0.5813], ["C", "4e", 0.3737, 0.6292, 0.2893], ["C", "4e", 0.3759, 0.2047, 0.6467], ["C", "4e", 0.4152, 0.061, 0.7519], ["O", "4e", 0.0488, 0.0724, 0.841], ["O", "4e", 0.1093, 0.1458, 0.5704], ["O", "4e", 0.1279, 0.7106, 0.6161], ["O", "4e", 0.1381, 0.6272, 0.9108], ["S", "4e", 0.1482, 0.5815, 0.0486], ["Cl", "4e", 0.2512, 0.156, 0.9503], ["Cl", "4e", 0.4217, 0.6925, 0.923]]}}, "values": {"formation_energy_eV_per_atom": -0.646, "energy_above_hull_meV_per_atom": 225, "cohesive_energy_eV_per_atom": 4.66, "band_gap_eV": 3.99, "gap_is_direct": true, "least_direct_gap_eV": 3.99, "density_g_per_cm3": 1.89, "volume_Å3_per_atom": 12.38, "magnetic_order": "none", "covalent_groups_of_non_metals_per_formula_unit": {"H2O": 1, "C6H3Cl2O3S": 1}, "dimensions_of_bonding": 2, "is_polar": false, "nearest_neighbours_Å": {"H–O": 0.97, "H–C": 1.08, "C–C": 1.39, "O–S": 1.45, "C–Cl": 1.72, "Na–O": 2.25}, "neighbours": {"Na": "5 O at 2.25 to 2.34 Å", "H1 and H2": "1 O at 0.97 to 0.98 Å, facing 1 O at 1.84 to 1.86 Å (O–H···O 166 to 168°)", "H3, H4 and H5": "1 C at 1.08 Å", "C1": "2 C at 1.39 and 1.40 Å (119° apart) and 1 S at 1.79 Å", "C2, C5 and C6": "1 H at 1.08 Å and 2 C at 1.39 Å (C–C–C 119 to 120°)", "C3 and C4": "2 C at 1.39 to 1.40 Å (121° apart) and 1 Cl at 1.72 to 1.74 Å", "O1": "2 H at 0.97 and 0.98 Å (104° apart) and 2 Na at 2.32 and 2.34 Å (Na–O–Na 121°)", "O2, O3 and O4": "1 S at 1.45 to 1.47 Å and 1 Na at 2.25 to 2.32 Å", "S": "3 O (1 at 1.45, 1 at 1.46 and 1 at 1.47 Å) and 1 C at 1.79 Å", "Cl1 and Cl2": "1 C at 1.72 to 1.74 Å"}, "lowest_mixture_of_other_formulas": [{"formula": "(H3O)Cl·2H2O", "space_group": "Cc", "share_of_atoms": 0.289, "formation_energy_eV_per_atom": -1.036, "structure_is_from": "the Materials Project"}, {"formula": "C", "share_of_atoms": 0.263}, {"formula": "CO2", "space_group": "Pa-3", "share_of_atoms": 0.158, "formation_energy_eV_per_atom": -1.384, "structure_is_from": "the Materials Project"}, {"formula": "(H3O)Cl", "space_group": "R3m", "share_of_atoms": 0.132, "formation_energy_eV_per_atom": -0.969, "structure_is_from": "the Materials Project"}, {"formula": "NaCl", "space_group": "Fm-3m", "share_of_atoms": 0.105, "formation_energy_eV_per_atom": -2.147, "structure_is_from": "the Materials Project"}, {"formula": "S", "share_of_atoms": 0.053}], "energy_above_that_mixture_meV_per_atom": 225}, "measured": ["Measured at 100 K: a = 17.246 Å, b = 5.457 Å, c = 10.718 Å and β = 106.19° (Al-Dajani et al., Acta Crystallographica E, 2010; COD 2226185). The relaxed volume is 2.9% smaller. In the measured cell, the relaxed fractional coordinates put every atom but H within 0.13 Å of its measured place, and every H within 0.24 Å. A measured place of H is often rough, above all where it was found with X-rays, which hardly see H and put it too near the atom that it is bonded to.", "Measured: volume 12.75 Å³/atom (100 K, diffraction)."], "notes_on_the_results": {"notes": ["DFT reaches this structure both by itself and after a learned potential has taken the relaxation's first steps. No distortion of lower symmetry was looked for, except any that an order of spins or orbitals brings, so the crystal may be unstable against one.", "Through its 5 O, Na shares corners with 2 Na (Na–O–Na 121°) and 3 S. Through its 3 O, S shares corners with 3 Na. That count leaves out C and Cl.", "The strongest bonds, judged by their lengths, form layers, and the shortest contact between those is H–H at 2.30 Å. Between atoms other than H it is Cl–Cl at 3.43 Å.", "The formation energy is relative to bcc Na, H₂ molecules, graphite, O₂ molecules, orthorhombic S₈ and Cl₂ molecules.", "The relaxed crystal is itself among the listed phases, and the Materials Project or the COD lists a sample in its space group.", "No moments survive from a start with parallel spins.", "The band gap is direct, at the zone-boundary point k = (0, 0.5, 0). The valence bands are as high at a point near k = (0.33, 0.47, 0), to within 0.01 eV. Here k is in the reciprocal axes of the conventional cell."]}, "run_times": {"relaxation_and_ground_state": ["The learned potential PET-MAD, first guess at the structure, which DFT may not use (76 atoms): 44 s on 4 vCPUs (AMD EPYC).", "r²SCAN+rVV10 single point, 2 runs (76 atoms, 15 k-points, spin-polarised): 18 to 19 s each on 16 vCPUs (AMD EPYC).", "r²SCAN+rVV10 relaxation, 4 runs (76 atoms): from 25 s (8 k-points, 8 steps) to 46 s (15 k-points, 12 steps) on 16 vCPUs (AMD EPYC), summing to 2.1 min.", "r²SCAN+rVV10 single point with band energies, 6 runs (76 atoms, 15 k-points): from 22 s (bands at 28 k-points) to 48 s (bands at 45 k-points) on 16 vCPUs (AMD EPYC), summing to 3.2 min.", "Together these used 97 vCPU-minutes."]}}